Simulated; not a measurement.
{"formula": "Sc2Mg2Ni3", "space_group": "R-3m", "property": "relaxed structure and formation energy", "method": {"name": "r²SCAN", "program": "dft", "known_error": "On alloys and other crystals with few anions or none in our tests, it missed measured formation enthalpies by 0.05 eV per atom and volumes by 1.5% on average. Its competing phases and elements may have used any of our builds. Put on one zero, their energies agreed within 0.13 meV per atom in nine of ten, but about one magnetic run in fifty ended in another state."}, "notes": ["A learned potential took the relaxation's first steps, and DFT finished it. No distortion of lower symmetry was looked for, except any that an order of spins or orbitals brings, so the crystal may be unstable against one.", "The hull is built from a list of measured and predicted phases of these elements, in the same method. Most of those were relaxed by a learned potential and then loosely by DFT, which in a few left the potential's cell as it was.", "In our tests the cohesive energies of 22 transition metals missed by 0.4 eV per atom on average, and a compound carries its elements' errors in proportion.", "The states at the Fermi level are averaged over about 0.1 eV.", "A label such as Ni1 counts that element's sites, in the structure's order.", "The formation energy is relative to hcp Sc (ferromagnetic in r²SCAN, unlike the real metal; the moments lower that metal by about 40 meV per Sc atom), hcp Mg and ferromagnetic fcc Ni.", "Our list of phases has no other structure of this formula, so none was compared."], "structure": {"cell": {"a": 4.414, "c": 20.509}, "sites": [["Sc", "6c", 0, 0, 0.3834], ["Mg", "6c", 0, 0, 0.1309], ["Ni", "3a", 0, 0, 0], ["Ni", "6c", 0, 0, 0.2596]], "relaxed_in": "r²SCAN", "before_relaxation": {"source": "a calculated one from the Alexandria database", "space_group": "R-3m", "cell": {"a": 4.448, "c": 20.683}, "sites": [["Sc", "6c", 0, 0, 0.3833], ["Mg", "6c", 0, 0, 0.1308], ["Ni", "3a", 0, 0, 0], ["Ni", "6c", 0, 0, 0.2592]]}}, "values": {"formation_energy_eV_per_atom": -0.283, "energy_above_hull_meV_per_atom": 63, "cohesive_energy_eV_per_atom": 3.92, "band_gap_eV": 0.0, "states_at_fermi_level_per_eV_per_atom": 0.57, "unenhanced_sommerfeld_coefficient_mJ_per_K2_per_mol_of_atoms": 1.33, "density_g_per_cm3": 4.53, "volume_Å3_per_atom": 16.48, "magnetic_order": "none", "dimensions_of_bonding": 3, "is_polar": false, "nearest_neighbours_Å": {"Sc–Ni": 2.54, "Mg–Ni": 2.64}, "neighbours": {"Sc": "7 Ni (1 at 2.54, 3 at 2.59 and 3 at 2.75 Å), 3 Mg at 3.04 Å and 3 Sc at 3.27 Å", "Mg": "5 Ni (1 at 2.64, 1 at 2.69 and 3 at 2.81 Å), 3 Mg at 2.94 Å and 3 Sc at 3.04 Å", "Ni1": "2 Mg at 2.69 Å, 6 Sc at 2.75 Å and 6 Ni at 2.96 Å", "Ni2": "4 Sc (1 at 2.54 and 3 at 2.59 Å), 4 Mg (1 at 2.64 and 3 at 2.81 Å) and 3 Ni at 2.96 Å"}, "lowest_mixture_of_other_formulas": [{"formula": "Sc2Mg3Ni2", "space_group": "Cmmm", "share_of_atoms": 0.5, "formation_energy_eV_per_atom": -0.274, "structure_is_by_analogy": true}, {"formula": "ScNi2", "space_group": "Fd-3m", "share_of_atoms": 0.429, "formation_energy_eV_per_atom": -0.488, "structure_is_from": "the Materials Project"}, {"formula": "Mg", "share_of_atoms": 0.071}], "energy_above_that_mixture_meV_per_atom": 63}, "notes_on_the_results": {"notes": ["No lower state came from starting with parallel or opposed spins."]}, "run_times": {"relaxation_and_ground_state": ["The learned potential PET-OMat, first guess at the structure, which DFT may not use (7 atoms): 12 s on 4 vCPUs (AMD EPYC).", "r²SCAN single point, 9 runs: from 6 s (7 atoms, 256 k-points, light settings) to 22 s (14 atoms, 128 k-points, spin-polarised, light settings) on 4 vCPUs (AMD EPYC), summing to 1.7 min.", "r²SCAN single point, 2 runs (14 atoms, 128 k-points, spin-polarised, light settings): 11 to 12 s each on 16 vCPUs (AMD EPYC).", "r²SCAN relaxation (7 atoms, 392 k-points, 5 steps): 13 s on 4 vCPUs (AMD EPYC).", "r²SCAN single point with band energies (7 atoms, 392 k-points, bands at 213 k-points): 16 s on 4 vCPUs (AMD EPYC).", "Together these used 16 vCPU-minutes."]}}